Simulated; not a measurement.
{"formula": "Sr3Co(CN)3", "space_group": "P6_3/m", "property": "lattice thermal conductivity", "of": {"temperature_K": 300}, "method": {"name": "the phonons' Boltzmann equation with three-phonon, four-phonon and isotope scattering, and wave-like tunnelling between branches, on forces from r²SCAN", "program": "The DFT code, and phono3py 4.13, with our own scripts for the force constants, the four-phonon rates and the isotopes' scattering", "known_error": "In our test of r²SCAN near 300 K on 44 crystals that are bonded in three dimensions, it lay typically 13% above single crystals' measured values and 50% above polycrystals', and one in ten was off by a factor of 2. Our first tests had four-phonon rates from the quartic constants alone. With this record's method, on r²SCAN's or r²SCAN+rVV10's forces from the DFT code, 68 crystals' conductivities near 300 K lay a median of 12% above their measured values, and missed them by a factor of 1.3 on average. Most of those have no molecular ion."}, "notes": ["The crystal is taken as perfectly ordered, and any mixing of its elements on one kind of site, as in a solid solution, would usually lower the conductivity, and greatly if their masses differ widely.", "The conductivity is a mean over directions, for the perfect lattice as it is at 0 K, whether or not that survives to this temperature.", "The force constants were fitted to the forces in 70 randomly displaced supercells, with Born charges found by perturbation theory with r²SCAN.", "The strongest bonds set the cubic forces' share, which says little of a loosely held atom.", "The carriers' medians are weighted by the heat that each mode carries, and that of the free path needn't be the product of the other two. These medians follow whichever modes still carry the heat, so more scattering can raise them.", "The carriers' speed along a direction is only its part that way, and the figures that name no direction are of the mean.", "Branches are counted from the lowest at each wavevector.", "The phonons' mesh has 441 wavevectors, and a listed mode's share of the heat is that of all its equivalent wavevectors together. The modes nearest Γ also stand for the longer waves that the mesh misses, so their shares, and those of the lowest frequencies, depend on the mesh.", "Tunnelling between branches is in the conductivity, and is left out of the shares of the heat and of the medians.", "The grains' walls are taken to scatter every phonon. The values by axis within one grain have the bulk crystal's tunnelling.", "Wavevectors q are in the reciprocal axes of the conventional cell.", "The remaining notes are on the crystal's structure and ground state.", "The gap in r²SCAN is typically 20 to 30% too narrow, by our tests."], "caution": "Some of these results are doubtful; see the notes after them.", "values": {"conductivity_W_per_m_K": 2.8, "conductivity_by_axis_W_per_m_K": {"a": 2.1, "b": 2.1, "c": 4.3}, "isotopically_pure_conductivity_W_per_m_K": 2.8, "conductivity_in_100_nm_grains_W_per_m_K": 2.1, "conductivity_by_axis_within_one_100_nm_grain_W_per_m_K": {"a": 1.5, "b": 1.5, "c": 3.2}, "frequency_below_which_heat_is_carried_in_100_nm_grains_cm-1": {"50%": 64, "90%": 128}, "percent_of_heat_by_the_lowest_three_branches_in_100_nm_grains": 49, "lattice_thermal_diffusivity_mm2_per_s": 1.6, "isochoric_heat_capacity_MJ_per_m3_K": 1.74, "heat_carriers": {"median_free_path_nm": 19, "median_speed_km_per_s": 2.3, "median_lifetime_ps": 8.0, "percent_of_heat_capacity_that_carries_half_the_heat": 1.2}, "heat_carriers_along_the_best_direction": {"median_speed_km_per_s": 1.9, "median_lifetime_ps": 6.9, "percent_of_heat_capacity_that_carries_half_the_heat": 1.2}, "heat_carriers_along_the_worst_direction": {"median_speed_km_per_s": 1.8, "median_lifetime_ps": 10, "percent_of_heat_capacity_that_carries_half_the_heat": 0.41}, "frequency_below_which_heat_is_carried_cm-1": {"50%": 50, "90%": 122}, "percent_of_heat_by_frequency_cm-1": {"0 to 20": 12, "20 to 40": 17, "40 to 60": 27, "60 to 80": 12, "80 to 100": 6, "100 to 120": 14, "120 to 140": 7, "over 140": 5}, "percent_of_heat_by_branch": {"1": 22, "2": 21, "3": 17, "4": 4, "5": 1, "6": 2, "7 to 60": 32}, "modes_that_carry_the_most_heat": [{"branch": 3, "at": "q = (1/7, 0, 1/9)", "equivalent_wavevectors": 12, "frequency_cm-1": 47, "speed_km_per_s": 4.9, "lifetime_ps": 15, "percent_of_heat": 7.2}, {"branch": 1, "at": "q = (1/7, 0, 0)", "equivalent_wavevectors": 6, "frequency_cm-1": 15, "speed_km_per_s": 2.4, "lifetime_ps": 90, "percent_of_heat": 5.5}, {"branch": 3, "at": "q = (1/7, 0, 0)", "equivalent_wavevectors": 6, "frequency_cm-1": 34, "speed_km_per_s": 5.0, "lifetime_ps": 14, "percent_of_heat": 3.6}, {"branch": 2, "at": "q = (1/7, 0, 1/9)", "equivalent_wavevectors": 12, "frequency_cm-1": 33, "speed_km_per_s": 3.5, "lifetime_ps": 12, "percent_of_heat": 3.1}, {"branch": 1, "at": "q = (0, 0, 1/9)", "equivalent_wavevectors": 2, "frequency_cm-1": 16, "speed_km_per_s": 2.4, "lifetime_ps": 110, "percent_of_heat": 2.8}, {"branch": 2, "at": "q = (0, 0, 1/9)", "equivalent_wavevectors": 2, "frequency_cm-1": 16, "speed_km_per_s": 2.4, "lifetime_ps": 110, "percent_of_heat": 2.8}, {"branch": 3, "at": "q = (0, 0, 1/9)", "equivalent_wavevectors": 2, "frequency_cm-1": 41, "speed_km_per_s": 5.8, "lifetime_ps": 16, "percent_of_heat": 2.3}, {"branch": 1, "at": "q = (1/7, 0, 1/9)", "equivalent_wavevectors": 12, "frequency_cm-1": 22, "speed_km_per_s": 2.4, "lifetime_ps": 20, "percent_of_heat": 2.2}], "heat_capacity_weighted_anharmonic_linewidth_percent_of_frequency": 1.9, "cubic_forces_at_classical_thermal_displacements_percent_of_harmonic": 17, "four_phonon_percent_of_heat_carrying_phonons_scattering": 13, "tunnelling_percent_of_conductivity": 8}, "structure": {"cell": {"a": 8.68, "c": 5.389}, "sites": [["Sr", "6h", 0.372, 0.0655, 0.25], ["Co", "2c", "1/3", "2/3", 0.25], ["C", "6h", 0.1492, 0.6957, 0.25], ["N", "6h", 0.0236, 0.7248, 0.25]], "relaxed_in": "r²SCAN", "starting_structure": "a calculated one from the Materials Project"}, "ground_state": {"method": "r²SCAN", "program": "dft", "energy_above_hull_meV_per_atom": 0, "magnetic_order": "none"}, "notes_on_the_results": {"notes": ["The isotopes' scattering is by Tamura's formula, with each atom's density of modes from our own sum over 16,666 wavevectors, in place of phono3py's widths.", "The four-phonon rates are our own sum of the golden rule. Beside the quartic constants, their amplitude has the cubic ones in second order, which cancel much of the quartic term where stiff bonds swing.", "Resonances, which the three-phonon rates already count, are subtracted from the four-phonon ones, and a rate that then falls below zero is set to zero.", "The conductivity would be 16% higher without four-phonon scattering, and 1% lower in the relaxation-time approximation.", "Our own correction for the longest sound waves, which phono3py's mesh samples poorly, gives 12% of the conductivity.", "Tunnelling isn't calculated again for the mean values without four-phonon scattering, with one isotope of each element and in grains, but is held at 0.23 W/(m K).", "By the fitted force constants, the lowest optical mode at Γ is 60 cm⁻¹, moving the atoms mostly perpendicular to c, with 49% of its kinetic energy on Sr, 24% on N and 19% on Co; and the lowest mode of the waves that double the cell, at M, is 40 cm⁻¹, moving the atoms mostly perpendicular to c, with 77% of its kinetic energy on Sr and 11% on Co. Under 40 cm⁻¹ the fit can be off by tens of cm⁻¹, and can hide a weak instability.", "A separate calculation of its harmonic spectrum, by frozen waves, found no imaginary mode at its own wavevectors."]}, "run_times": {"this_property": ["Drawing of randomly displaced supercells: 2 s on 4 vCPUs (AMD EPYC).", "r²SCAN single point, 74 runs: from 12 s (60 atoms, 6 k-points) to 44 s (100 atoms, 9 k-points) on 16 vCPUs (AMD EPYC), summing to 28 min.", "r²SCAN DFPT permittivity and Born charges with their ground state (20 atoms, 45 k-points, further k-points of its own for the field's response): 19 s on 16 vCPUs (AMD EPYC).", "phono3py and our own script, phonon Boltzmann transport with three-phonon scattering and randomly sampled four-phonon processes, after a fit of force constants to given forces (20 atoms, 441 three-phonon q-points): 19 min on 16 vCPUs (AMD EPYC).", "Together these used 13 vCPU-hours."]}}